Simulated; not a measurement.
{"formula": "C24H38Si2", "space_group": "P-1", "property": "effective masses", "method": {"name": "r²SCAN+rVV10 without spin–orbit coupling or phonons, as the bare bands' conductivity masses, averaged over each edge's carriers at 300 K", "program": "The DFT code and BoltzTraP2 26.3.1"}, "notes": ["A carrier's mass is the harmonic mean over directions.", "The distance to the next band is the least at one k-point, among the states within 0.1 eV of the edge.", "A density-of-states mass gives the effective density of states at 300 K, and can lie under the conductivity mass where a band isn't parabolic.", "Values are capped at 50 mₑ. A heavier mass is only rough, and the interpolation's noise can make it far too light.", "Coordinates of k are in the reciprocal axes of the conventional cell.", "The remaining notes are on the crystal's structure and ground state.", "In a crystal of molecules, the gap in r²SCAN+rVV10 was typically 35 to 45% narrower than by G₀W₀ in our tests."], "caution": "Some of these results are doubtful; see the notes after them.", "structure": {"cell": {"a": 6.969, "b": 8.822, "c": 9.309, "alpha": 79.79, "beta": 73.4, "gamma": 78}, "sites": [["Si", "2i", 0.2136, 0.3649, 0.2442], ["C", "2i", 0.0245, 0.5452, 0.2876], ["C", "2i", 0.1529, 0.1999, 0.3961], ["C", "2i", 0.1761, 0.0245, 0.8152], ["C", "2i", 0.1915, 0.3127, 0.0636], ["C", "2i", 0.3216, 0.8807, 0.8585], ["C", "2i", 0.3614, 0.7522, 0.2801], ["C", "2i", 0.3674, 0.7937, 0.6023], ["C", "2i", 0.394, 0.7686, 0.744], ["C", "2i", 0.4268, 0.6215, 0.3921], ["C", "2i", 0.4385, 0.6515, 0.5323], ["C", "2i", 0.4885, 0.3922, 0.2296], ["C", "2i", 0.4865, 0.4668, 0.3631], ["H", "2i", -0.0101, 0.1984, 0.4268], ["H", "2i", 0.0341, 0.5886, 0.3875], ["H", "2i", 0.0422, 0.6393, 0.1937], ["H", "2i", 0.0462, 0.9911, 0.7923], ["H", "2i", 0.037, 0.2887, 0.085], ["H", "2i", 0.1284, 0.4822, 0.6902], ["H", "2i", 0.1194, 0.0985, 0.9056], ["H", "2i", 0.1973, 0.2106, 0.4967], ["H", "2i", 0.2052, 0.81, 0.3226], ["H", "2i", 0.2111, 0.4071, 0.9699], ["H", "2i", 0.2319, 0.0881, 0.3572], ["H", "2i", 0.2505, 0.0949, 0.7138], ["H", "2i", 0.2477, 0.8193, 0.9673], ["H", "2i", 0.2967, 0.2085, 0.0261], ["H", "2i", 0.2974, 0.9029, 0.5506], ["H", "2i", 0.3713, 0.7106, 0.1744], ["H", "2i", 0.4586, 0.8413, 0.2542], ["H", "2i", 0.4512, 0.9173, 0.8803], ["H", "2i", 0.4539, 0.5433, 0.8812]], "relaxed_in": "r²SCAN+rVV10", "starting_structure": "a measured one from the Crystallography Open Database"}, "values": {"electron_mass_mₑ": 5.3, "electron_masses_by_direction_mₑ": {"at 8° from [011]": 2.1, "at 16° from [01−1]": 18, "at 15° from the normal to the bc plane": 27}, "electron_density_of_states_mass_mₑ": 7.4, "effective_density_of_conduction_states_at_300_K_per_cm3": 5e+20, "conduction_bottom_at": "near k = (0.21, 0.38, 0.13)", "distance_to_the_next_conduction_band_eV": 0.8, "hole_mass_mₑ": "over 50", "hole_masses_by_direction_mₑ": {"at 10° from [011]": 25, "at 21° from [1−11]": "over 50", "at 29° from the normal to the bc plane": "over 50"}, "hole_density_of_states_mass_mₑ": 20, "effective_density_of_valence_states_at_300_K_per_cm3": 2.2e+21, "valence_top_at": "zone-boundary point k = (0.5, 0.5, 0)", "distance_to_the_next_valence_band_eV": 0.75}, "ground_state": {"method": "r²SCAN+rVV10", "program": "dft", "energy_above_hull_meV_per_atom": 80, "magnetic_order": "none"}, "notes_on_the_results": {"notes": ["The valence band comes within 0.02 eV of its top at a point near k = (0.21, 0.38, 0.13) too.", "Holes, whose edge lies at the zone-boundary point k = (0.5, 0.5, 0): 25.0 mₑ at 10° from [011], 200 at 21° from [1−11] and 230 at 29° from the normal to the bc plane, with a harmonic mean of 61. Their band comes within 0.02 eV of that edge at a point near k = (0.21, 0.38, 0.13), where the gap counts as direct. Their density-of-states mass, with all bands and valleys, is 19.5 mₑ. At the edge's own wavevector, the next band lies 0.80 eV lower. Among the states within 0.1 eV of the edge, that vertical distance falls to about 0.75 eV.", "HSE06 puts the conduction bottom at zone-boundary point k = (0, 0.5, 0), so the electrons' masses may differ from these.", "HSE06 puts the valence top at zone-boundary point k = (0, 0.5, 0), so the holes' masses may differ from these.", "The remaining notes are on the crystal's structure and ground state.", "Its volume ends 7% smaller than in the measured structure from which it began. The calculation leaves out thermal and zero-point expansion."], "on_the_method": {"known_error": "We have no test on crystals of molecules or on bands as narrow as its electrons' and holes', whose masses depend strongly on the functional, and whose real carriers often hop as small polarons."}}, "run_times": {"this_property": ["r²SCAN+rVV10 single point with band energies, 6 runs (64 atoms, 24 k-points): from 12 s (bands at 2 k-points) to 45 s (bands at 320 k-points) on 16 vCPUs (AMD EPYC), summing to 3.0 min.", "BoltzTraP2, band interpolation and Boltzmann transport (64 atoms, 2 bands, 574 irreducible k-points): 6 s on 4 vCPUs (AMD EPYC).", "Together these used 48 vCPU-minutes."]}}